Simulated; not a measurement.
{"formula": "Tl2SrO4", "space_group": "Pnma", "property": "refractive index and optical absorption", "method": {"name": "r²SCAN by independent particles, moved to HSE06's gap, without excitons, local fields, phonons or spin–orbit coupling", "program": "our DFT code", "known_error": "In our tests on 54 crystals with direct gaps over 1.2 eV, it missed the refractive index measured below the gap by 3% on average, while Abbe numbers were about a quarter too high, and absorption near the edge was often only half the measured."}, "notes": ["The onsets share the error of HSE06's gap. In our tests on 150 semiconductors to which it gave 1 to 4 eV, HSE06 missed the measured gap by 0.3 eV on average, and was up to about 1 eV too narrow in ionic ones."], "caution": "Some of these results are doubtful; see the notes after them.", "values": {"refractive_index_at_long_wavelengths": 2.32, "electronic_permittivity": 5.4, "refractive_index_at_589_nm": 2.6, "refractive_index_at_589_nm_by_polarisation": {"along a": 2.64, "along b": 2.54, "along c": 2.62}, "birefringence_at_long_wavelengths": 0.041, "birefringence_at_589_nm": 0.101, "abbe_number": null, "onset_of_direct_absorption_at_1_per_μm_eV": 1.92, "onset_above_band_gap_eV": 0.74, "onset_of_direct_absorption_at_10_per_μm_eV": 2.72, "direct_absorption_at_589_nm_per_μm": 3.2, "efficiency_of_an_ideal_solar_cell_0.5_μm_thick_by_direct_absorption_percent": 16.5}, "structure": {"cell": {"a": 10.076, "b": 3.43, "c": 11.767}, "sites": [["Tl", "4c", 0.0769, 0.25, 0.3907], ["Tl", "4c", 0.0789, 0.25, 0.8917], ["Sr", "4c", 0.246, 0.25, 0.1514], ["O", "4c", 0.0864, 0.25, 0.5745], ["O", "4c", 0.2883, 0.25, 0.8211], ["O", "4c", 0.3748, 0.25, 0.5233], ["O", "4c", 0.4817, 0.25, 0.2795]], "relaxed_in": "r²SCAN", "starting_structure": "a measured one from the Crystallography Open Database"}, "ground_state": {"method": "r²SCAN", "program": "our DFT code", "energy_above_hull_meV_per_atom": 0, "magnetic_order": "none"}, "notes_on_the_results": {"notes": ["Every transition is moved up by 0.71 eV, which makes the least direct gap 1.19 eV, as in HSE06. That is also its band gap.", "The transition across r²SCAN's least direct gap, at Γ, is forbidden or nearly so: its Kane energy 2|p|²/m is under 0.01 eV. The first transition at that point whose mean Kane energy is 1 eV or more lies 0.75 eV higher.", "Direct absorption that is under 1 per μm, but can still matter in a thick piece, begins at the least direct gap of 1.19 eV.", "Some polarisation reaches 1 per μm at 1.69 eV, and at 2.04 eV all of them do, a spread of 0.36 eV. By axis, it is first reached at 1.92 eV along a, 1.69 eV along b and 2.04 eV along c.", "Up to 8 eV, the mean ε₂, smoothed, has peaks of 4.3 at 5.4 eV and 4.2 at 6.9 eV.", "Light of 589 nm lies above the direct gap, so the index there is the real part of a complex one, which we haven't tested and which can change fast with the wavelength. The mean index rises by 0.0521 from 656 to 486 nm, for an Abbe number of 30.7, which doesn't count, since the crystal absorbs at or near those wavelengths.", "Sunlight (AM1.5G) offers 40.7 mA/cm² above the band gap of 1.19 eV, of which a film 500 nm thick on a mirror, with no reflection at its front, absorbs 20.6. With only the radiative loss of a perfect absorber with that gap, a film's efficiency would be 16.5%. That is as uncertain as the absorption near the edge.", "The shift exceeds the gap that it corrects, so the strength of the absorption near the edge is uncertain. If p, d or f levels of Tl form a band edge, spin–orbit coupling mixes them, which can brighten a weak or forbidden transition, though not one that parity forbids, and can shrink the spread between polarisations.", "The remaining notes are on the crystal's structure and ground state.", "Only estimates put some other structures of this formula higher, so one may still be lower. They rest partly on a stored DFT result in ABINIT's r²SCAN, shifted by a fit to the scale of our DFT code's r²SCAN, and partly on a structure that a learned potential relaxed, and DFT didn't.", "In r²SCAN, a gap as narrow as this crystal's is often half the real one, or less."]}, "run_times": {"this_property": ["Our DFT code, HSE06 single point with band energies (28 atoms, 48 k-points, bands at 5 k-points): 71 s on 32 vCPUs (AMD EPYC).", "Our DFT code, r²SCAN single point with independent-particle optics, 2 runs (28 atoms, 90 k-points): 19 s (1 k-point for the optics, 53 empty bands) and 5.9 min (106 empty bands) on 16 vCPUs (AMD EPYC).", "Together these used 2.3 vCPU-hours."]}}